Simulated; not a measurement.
{"material": "amorphous SiO₂/largely crystalline HfO₂ with an oxide layer of 75% Ca and 25% W", "family": "dipole layers between amorphous silica and largely crystalline hafnia", "design": {"dopant": "W", "codopant": "Ca", "share": 75}, "added_cations_1e14_per_cm2": {"Ca": 5.44, "W": 1.81}, "method": "Learned potentials made this structure. NEP89 quenched the two films, and PET-MAD relaxed them, and then, with every mass set to 25 u, melted the middle of the stack at 5000 K, held it at 3200 K for 4.5 ps, cooled it to 1400 K in 9 ps and then to 100 K, and relaxed it. r²SCAN at 500 eV (PAW, Γ point, dipole correction) then relaxed it for up to 12 steps, towards 0.12 eV/Å. Atoms tagged 0 stayed where the potentials put them, and those tagged 2 moved as one body. The undoped stacks' and crystalline oxides' values were calculated beforehand in the DFT code, with the same PAW files. A threshold shift is the vacuum step of a blank, which is the same stack with a layer of HfO₂, less this stack's.", "check_against_measurements": "This method missed its check: for six elements, differences between mean shifts were 0.32 V off, where 0.25 was allowed and predicting no change gives 0.44. That supports a large change's direction, and not its size. The other quantities are unchecked. No measured shift was compared for Ca. No measured shift was compared for W.", "limits": "There is no silicon channel, gate metal or fixed charge, and the layer was put at the interface by hand. The potentials have no explicit long-range electrostatics. PET-MAD's energies favour large dipoles more than r²SCAN's do, so it probably exaggerates differences between layers. The slab's free faces can set its gap. The melt's height is fixed by an assumed volume for each oxide, which the added thickness mostly repeats.", "note": "This is one small glass. Its step scatters from glass to glass by 0.6 to 1.2 V, depending on the layer, so only the mean of many is a prediction. A state's shares are as the DFT code divides it among the atoms, and another division would give other shares.", "zero_of_the_shifts": "The blank only adds HfO₂ to HfO₂, which should shift nothing, yet its vacuum step lies 0.26 ± 0.05 V from that of the stack with no layer, for an unknown cause. So the zero of these shifts is unsure by about that much, and those from the blank were mostly more negative than the measured ones.", "threshold_shift_of_all_cells_V": {"mean": -0.67, "standard_error": 0.084, "cells": 128, "mean_from_the_stack_with_no_layer": -0.406}, "r2SCAN": {"vacuum_step_hafnia_less_silica_eV": -1.722, "slab_gap_eV": 3.728, "highest_filled_state_shares": {"O": 0.94, "Si": 0.04, "Hf": 0.0, "W": 0.0, "Ca": 0.02}, "lowest_empty_state_shares": {"O": 0.39, "Si": 0.01, "Hf": 0.01, "W": 0.56, "Ca": 0.03}, "threshold_shift_V": 0.1, "largest_force_left_eV_per_angstrom": 0.111, "dopants": {"Ca": {"effective_coordination_number": 4.8, "oxygen_bond_angstrom": 2.3, "share_of_its_oxygens_on_Si": 0.33, "share_of_its_oxygens_on_Hf": 0.5}, "W": {"effective_coordination_number": 4.03, "oxygen_bond_angstrom": 1.799, "share_of_its_oxygens_on_Si": 0.33, "share_of_its_oxygens_on_Hf": 0.0}}, "Si_O_Si_bridges": 42, "oxygens_on_one_Si": 11, "O_O_bonds": 0}, "structure_from_the_learned_potentials": {"cell_angstrom": [10.5, 10.5, 29.0], "elements": "O Si O Si O O O Si Si Si Si O O O O O O O Si O O O O O O O O Si Si O O O Si Si Si Si O O O O O Si O Si Si O O Si O O O Si Si Si O O Si O O O O O O O O O O Si Si O O Si O O O O Hf O Hf O Hf O O O O O O O Hf O O O O Hf O Hf Hf Hf Hf Hf O O O O O O O O Hf Hf O O O O O O O O Hf Hf O O Hf O Hf O O Hf O Hf O Hf O O Hf O Hf O Hf Hf O Hf O O O O O O W O Ca W Ca O Ca O Ca O O Ca Ca O O O", "tags": "11100011011101111000110011011101001011001111000111100000000100000100000112211211111112122112122122112222121111211122211212222222211211212212112211111111111111111111", "positions_angstrom": [[8.648, 5.061, 12.222], [2.836, 2.337, 12.096], [6.125, 2.828, 9.324], [8.991, 2.382, 6.321], [5.299, 9.043, 7.22], [9.316, 6.219, 5.235], [1.59, 1.9, 13.034], [9.487, 1.86, 11.051], [4.609, 7.704, 7.803], [2.119, 5.099, 11.272], [6.025, 4.168, 10.223], [1.966, 9.867, 9.988], [9.418, 9.768, 7.583], [10.374, 0.892, 14.812], [7.104, 5.245, 9.689], [2.962, 6.471, 11.184], [4.529, 5.014, 9.69], [3.86, 3.095, 8.108], [1.38, 1.75, 6.68], [6.755, 5.609, 5.228], [2.897, 3.973, 12.148], [4.511, 7.68, 9.394], [10.026, 8.776, 5.234], [5.055, 3.831, 5.969], [9.01, 6.273, 15.483], [8.09, 1.523, 10.297], [8.08, 2.36, 7.675], [4.46, 6.62, 10.598], [9.774, 4.857, 11.162], [0.627, 9.224, 12.309], [10.437, 7.407, 7.433], [4.326, 8.343, 13.738], [5.292, 5.45, 5.901], [2.692, 6.386, 6.252], [2.562, 0.727, 9.376], [8.342, 5.941, 8.861], [5.622, 6.7, 11.601], [9.65, 5.669, 9.742], [0.071, 2.704, 6.594], [8.96, 0.892, 5.617], [2.007, 4.469, 9.757], [0.126, 2.072, 13.77], [0.672, 5.372, 11.847], [0.566, 9.684, 10.813], [9.948, 10.167, 6.084], [8.339, 5.241, 7.42], [8.464, 3.611, 5.402], [7.267, 1.729, 8.929], [10.473, 0.696, 10.592], [9.417, 1.889, 12.673], [4.268, 1.882, 12.71], [4.161, 2.634, 6.586], [5.199, 0.071, 7.735], [8.218, 5.172, 5.801], [0.951, 0.298, 6.082], [2.693, 2.35, 5.915], [10.4, 7.28, 5.802], [2.547, 5.174, 7.345], [3.906, 0.121, 8.714], [10.225, 8.658, 9.866], [8.208, 7.57, 8.702], [5.4, 6.366, 7.268], [3.919, 6.022, 5.218], [6.625, 0.3, 8.443], [1.715, 1.569, 8.244], [2.797, 1.789, 10.587], [4.995, 1.237, 6.609], [9.597, 8.398, 8.432], [3.162, 4.442, 8.673], [3.12, 7.67, 7.146], [1.366, 6.71, 5.4], [8.195, 7.602, 15.938], [5.207, 4.455, 18.061], [1.804, 9.68, 23.778], [1.805, 6.182, 23.782], [10.484, 7.9, 18.057], [3.897, 4.45, 19.686], [1.802, 2.679, 23.778], [4.134, 7.824, 19.672], [7.824, 7.533, 17.53], [4.069, 1.083, 19.667], [0.141, 6.079, 19.991], [2.429, 4.55, 18.278], [5.411, 6.107, 20.148], [3.934, 6.735, 15.962], [4.209, 4.432, 21.769], [10.487, 0.954, 18.063], [9.458, 4.438, 21.767], [2.955, 7.93, 23.354], [4.982, 9.713, 20.014], [0.093, 9.664, 20.087], [9.462, 7.93, 21.769], [1.322, 5.91, 16.375], [2.951, 0.93, 23.351], [6.73, 0.932, 21.965], [1.479, 6.386, 18.453], [0.369, 9.68, 22.249], [5.62, 6.182, 22.253], [1.132, 9.676, 17.981], [9.225, 7.993, 19.626], [9.455, 0.936, 21.766], [1.484, 4.432, 21.964], [9.495, 9.684, 23.717], [9.493, 2.684, 23.718], [5.346, 7.644, 18.124], [9.497, 6.182, 23.724], [7.778, 1.197, 17.772], [2.897, 6.217, 19.989], [1.406, 2.596, 18.35], [9.218, 4.363, 19.61], [6.734, 4.433, 21.963], [7.756, 4.401, 18.0], [0.05, 2.725, 20.09], [2.503, 8.212, 18.57], [4.205, 0.931, 21.768], [7.056, 6.181, 23.781], [4.246, 9.683, 23.726], [2.834, 2.702, 19.875], [6.603, 2.725, 18.434], [8.201, 0.932, 23.35], [2.523, 0.587, 18.51], [4.246, 6.179, 23.722], [8.205, 7.931, 23.352], [1.489, 7.931, 21.962], [2.951, 4.429, 23.352], [7.053, 2.684, 23.779], [6.736, 7.93, 21.964], [5.616, 2.683, 22.252], [7.055, 9.68, 23.779], [9.158, 0.898, 19.566], [2.086, 2.639, 16.55], [5.617, 9.68, 22.253], [8.031, 2.657, 19.889], [8.078, 9.628, 19.556], [0.366, 2.682, 22.249], [8.101, 6.222, 19.813], [8.203, 4.432, 23.352], [1.48, 0.931, 21.962], [10.303, 4.835, 15.97], [0.368, 6.183, 22.253], [5.383, 2.738, 20.126], [6.597, 6.067, 18.466], [4.211, 7.937, 21.771], [4.243, 2.681, 23.721], [10.007, 3.319, 10.626], [5.512, 4.676, 14.28], [8.768, 9.026, 15.504], [4.526, 2.542, 15.186], [4.942, 8.009, 15.294], [5.013, 9.607, 16.132], [3.504, 4.433, 16.14], [5.484, 2.976, 13.712], [8.345, 0.784, 15.539], [6.724, 7.388, 15.105], [6.956, 5.939, 13.07], [10.486, 3.519, 14.531], [3.362, 0.825, 16.149], [6.965, 2.143, 14.15], [10.345, 4.126, 17.876], [0.412, 9.224, 14.429], [6.381, 9.743, 18.051], [5.956, 3.824, 11.794], [5.131, 1.312, 17.996], [1.744, 9.67, 16.177]]}, "structure_after_r2SCAN": {"cell_angstrom": [10.5, 10.5, 29.0], "elements": "O Si O Si O O O Si Si Si Si O O O O O O O Si O O O O O O O O Si Si O O O Si Si Si Si O O O O O Si O Si Si O O Si O O O Si Si Si O O Si O O O O O O O O O O Si Si O O Si O O O O Hf O Hf O Hf O O O O O O O Hf O O O O Hf O Hf Hf Hf Hf Hf O O O O O O O O Hf Hf O O O O O O O O Hf Hf O O Hf O Hf O O Hf O Hf O Hf O O Hf O Hf O Hf Hf O Hf O O O O O O W O Ca W Ca O Ca O Ca O O Ca Ca O O O", "tags": "11100011011101111000110011011101001011001111000111100000000100000100000112211211111112122112122122112222121111211122211212222222211211212212112211111111111111111111", "positions_angstrom": [[8.666, 4.944, 12.207], [2.862, 2.269, 12.073], [6.108, 2.835, 9.286], [8.991, 2.382, 6.321], [5.299, 9.043, 7.22], [9.316, 6.219, 5.235], [1.662, 1.778, 13.049], [9.508, 1.822, 10.964], [4.609, 7.704, 7.803], [2.134, 5.059, 11.293], [6.016, 4.17, 10.186], [1.975, 9.835, 9.942], [9.418, 9.768, 7.583], [10.377, 0.713, 14.705], [7.096, 5.248, 9.676], [2.99, 6.422, 11.251], [4.528, 5.02, 9.682], [3.86, 3.095, 8.108], [1.38, 1.75, 6.68], [6.755, 5.609, 5.228], [2.871, 3.909, 12.182], [4.466, 7.669, 9.393], [10.026, 8.776, 5.234], [5.055, 3.831, 5.969], [8.654, 6.19, 15.158], [8.067, 1.561, 10.285], [8.08, 2.36, 7.675], [4.458, 6.621, 10.607], [9.797, 4.804, 11.144], [0.611, 9.291, 12.244], [10.437, 7.407, 7.433], [3.974, 8.17, 13.549], [5.292, 5.45, 5.901], [2.692, 6.386, 6.252], [2.554, 0.711, 9.355], [8.342, 5.941, 8.861], [5.653, 6.727, 11.567], [9.644, 5.64, 9.745], [0.071, 2.704, 6.594], [8.96, 0.892, 5.617], [2.024, 4.462, 9.772], [0.145, 1.9, 13.687], [0.679, 5.354, 11.846], [0.565, 9.687, 10.737], [9.948, 10.167, 6.084], [8.339, 5.241, 7.42], [8.464, 3.611, 5.402], [7.252, 1.735, 8.912], [10.453, 0.667, 10.412], [9.46, 1.727, 12.573], [4.326, 1.821, 12.6], [4.161, 2.634, 6.586], [5.199, 0.071, 7.735], [8.218, 5.172, 5.801], [0.951, 0.298, 6.082], [2.693, 2.35, 5.915], [10.4, 7.28, 5.802], [2.547, 5.174, 7.345], [3.906, 0.121, 8.714], [10.231, 8.606, 9.863], [8.208, 7.57, 8.702], [5.4, 6.366, 7.268], [3.919, 6.022, 5.218], [6.625, 0.3, 8.443], [1.715, 1.569, 8.244], [2.761, 1.778, 10.56], [4.995, 1.237, 6.609], [9.597, 8.398, 8.432], [3.162, 4.442, 8.673], [3.12, 7.67, 7.146], [1.366, 6.71, 5.4], [7.902, 7.523, 15.713], [4.888, 4.31, 17.752], [1.468, 9.527, 23.454], [1.469, 6.029, 23.458], [10.196, 7.767, 17.752], [3.574, 4.303, 19.363], [1.466, 2.526, 23.454], [3.854, 7.683, 19.347], [7.59, 7.405, 17.313], [3.759, 0.938, 19.346], [-0.172, 5.926, 19.665], [2.083, 4.413, 17.979], [5.108, 5.957, 19.823], [3.571, 6.561, 15.769], [3.873, 4.279, 21.444], [10.153, 0.8, 17.714], [9.123, 4.285, 21.443], [2.619, 7.778, 23.03], [4.681, 9.568, 19.698], [-0.233, 9.523, 19.765], [9.126, 7.777, 21.445], [0.946, 5.815, 16.1], [2.615, 0.777, 23.027], [6.394, 0.78, 21.641], [1.181, 6.276, 18.165], [0.033, 9.527, 21.925], [5.284, 6.029, 21.929], [0.843, 9.54, 17.693], [8.893, 7.836, 19.291], [9.12, 0.784, 21.442], [1.148, 4.279, 21.64], [9.159, 9.531, 23.393], [9.157, 2.531, 23.394], [5.069, 7.502, 17.788], [9.161, 6.029, 23.4], [7.475, 1.044, 17.514], [2.609, 6.078, 19.665], [1.105, 2.44, 18.034], [8.901, 4.203, 19.284], [6.398, 4.28, 21.638], [7.45, 4.256, 17.662], [-0.267, 2.564, 19.769], [2.201, 8.103, 18.334], [3.869, 0.778, 21.444], [6.72, 6.028, 23.457], [3.91, 9.53, 23.402], [2.527, 2.561, 19.558], [6.279, 2.584, 18.112], [7.865, 0.779, 23.026], [2.19, 0.455, 18.242], [3.91, 6.026, 23.398], [7.869, 7.778, 23.028], [1.153, 7.778, 21.638], [2.616, 4.276, 23.028], [6.717, 2.531, 23.455], [6.4, 7.777, 21.64], [5.28, 2.53, 21.928], [6.719, 9.527, 23.455], [8.838, 0.75, 19.244], [1.869, 2.467, 16.278], [5.281, 9.528, 21.929], [7.707, 2.525, 19.573], [7.762, 9.48, 19.256], [0.03, 2.529, 21.925], [7.783, 6.048, 19.513], [7.867, 4.279, 23.028], [1.144, 0.778, 21.638], [9.958, 4.731, 15.679], [0.032, 6.03, 21.928], [5.072, 2.591, 19.807], [6.295, 5.911, 18.155], [3.875, 7.784, 21.447], [3.907, 2.528, 23.397], [10.081, 3.28, 10.605], [5.459, 4.658, 14.217], [8.537, 8.932, 15.316], [4.425, 2.479, 15.041], [4.577, 7.852, 15.11], [4.607, 9.457, 15.918], [3.182, 4.296, 15.869], [5.473, 2.964, 13.649], [8.334, 0.731, 15.405], [6.409, 7.365, 14.949], [6.966, 5.873, 13.01], [10.407, 3.367, 14.375], [3.086, 0.695, 15.778], [6.979, 2.196, 14.144], [10.01, 3.934, 17.534], [0.212, 8.969, 14.273], [6.081, 9.633, 17.731], [5.938, 3.826, 11.757], [4.819, 1.167, 17.683], [1.561, 9.442, 15.941]]}, "run_times": ["melt and quench of 2 cells with the learned potential PET-MAD, 64 runs (164 atoms): 2,000 to 4,723 s each on 4 vCPUs (AMD EPYC, Intel Xeon).", "r²SCAN relaxation, 128 runs (164 atoms): 108 to 701 s each on 16 vCPUs (AMD EPYC, Intel Xeon).", "HSE06 single point, 4 runs (164 atoms): 412 to 460 s each on 16 vCPUs (AMD EPYC)."]}